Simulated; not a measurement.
{"formula": "Co3Sn5Sb", "space_group": "P2/m", "property": "Mössbauer parameters", "of": {"nucleus": "121Sb"}, "method": {"name": "r²SCAN", "program": "dft", "known_error": "In our tests its isomer shifts missed 16 measured ones by 0.5 mm/s on average, and its quadrupole couplings missed 83 measured ones of various elements, three of them Sb's, by 10% in the median."}, "notes": ["The parameters are for atoms at rest. Velocities are for the γ ray of 37.13 keV. The coupling is eQVzz, for the ground level's tabulated quadrupole moment Q of −543 mb (Stone, IAEA, INDC(NDS)-0833, 2021).", "The hyperfine field rests on the calculated magnetic order, leaves out its orbital and dipolar parts, and isn't given as a value. At Sb in Pd₂MnSb it was 15% too large (Phys. Rev. C 13, OSTI 7362589).", "The isomer shift is against InSb, from the density at the nucleus by a straight line that is fitted to the measured shifts of 16 sites. In our tests that line put InSb itself at +0.47 mm/s, and not at zero. How well it ranks similar crystals hasn't been tested.", "Spin–orbit coupling is left out, which can move the gradients at and beside Sn and Sb. In our tests it moved some heavy elements' by next to nothing, and Bi's in Bi₂Se₃ by over half.", "The gradients are those of the magnetic state, whose order, uneven filling of the orbitals or slight distortion can give a site a gradient or an asymmetry that the structure's symmetry forbids.", "The remaining notes are on the crystal's structure and ground state.", "r²SCAN puts the magnetic metals Cr, Fe and Co too low in energy beside many of their compounds, so one that has been made can seem unstable, most of all where that element is among its competing phases. r²SCAN puts grey tin, the reference for Sn, about 0.1 eV per atom too far below white tin, the metal (against the real difference in Mehl et al., arXiv:2010.07168). So a metal's formation energy can be about 0.1 eV too high for each Sn atom, as our fit to measured intermetallics also finds, with a wide scatter. That changes its energy above the hull only where elemental Sn is a competing phase."], "caution": "The crystal's structure or ground state is in some doubt; see the notes after the results.", "values": {"sites": {"Sb": {"isomer_shift_mm_per_s": -0.47, "quadrupole_coupling_mm_per_s": -15.7, "Vzz_1e21_V_per_m2": 35.8, "asymmetry": 0.78, "Vzz_axis": "at 89° to its shortest bond (to Co)", "contact_hyperfine_field_T": null}}}, "structure": {"cell": {"a": 6.027, "b": 3.526, "c": 18.118, "beta": 90.54}, "sites": [["Co", "1a", 0, 0, 0], ["Co", "1h", 0.5, 0.5, 0.5], ["Co", "2m", 0.0085, 0, 0.67], ["Co", "2n", 0.4941, 0.5, 0.8315], ["Sn", "2m", 0.2874, 0, 0.5684], ["Sn", "2m", 0.2896, 0, 0.2358], ["Sn", "2m", 0.2931, 0, 0.9051], ["Sn", "2n", 0.2098, 0.5, 0.0712], ["Sn", "2n", 0.2106, 0.5, 0.402], ["Sb", "2n", 0.2088, 0.5, 0.7363]], "relaxed_in": "r²SCAN", "starting_structure": "a calculated one from the Alexandria database"}, "ground_state": {"method": "r²SCAN", "program": "dft", "energy_above_hull_meV_per_atom": 101, "magnetic_order": "antiferromagnetic", "kind_of_order_is_decided_in_this_method": false}, "notes_on_the_results": {"notes": ["At Sb the calculation gives a contact hyperfine field of size 2.8 T.", "By Löwdin's projections, Sb's valence shell holds 1.70 s and 3.26 p electrons, of which the p orbital along the axis of Vzz holds 0.95 electrons, and the two across it 1.15 each on average. These counts move charge from anions to cations, so they compare only between sites with like neighbours, and to about 0.03 electron. In our tests such counts followed large changes of a gradient, but not always those of about 10%. In a few test crystals an s electron was worth about −19 mm/s of shift, and a p electron +1.", "The remaining notes are on the crystal's structure and ground state.", "The magnetic order is undecided, since the lowest states are too close to rank with confidence. DFT often gives a metal weak moments that the real one lacks, so this one's may not be real."]}, "run_times": {"this_property": ["r²SCAN single point with electric field gradients, 2 runs (36 atoms, spin-polarised): 7.0 min (72 k-points) and 14 min (120 k-points) on 16 vCPUs (Intel Xeon).", "r²SCAN single point (36 atoms, 120 k-points, spin-polarised): 19 min on 16 vCPUs (Intel Xeon).", "Together these used 11 vCPU-hours."]}}